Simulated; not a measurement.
{"film": "amorphous In–Ga–Zn oxide (In:Ga:Zn = 2:1:1)", "defect": "two H in an oxygen vacancy", "method": "Plane-wave PAW DFT in VASP 6.6.1, with the potentials In_d, Ga_d_GW, Zn, O and H, at 450 eV, in a periodic amorphous cell of about 72 metal atoms, made self-consistent at the one k-point (¼, ¼, ¼). Each run begins with a rough one in PBEsol, which in a charged cell gives a BRMIX warning, as it starts from neutral atoms. Every run is a single point at a structure that r²SCAN relaxed in our DFT code, in a cell that a learned potential had quenched. A defect's structure is a minimum from a search about one site. It needn't be the lowest there, nor its charge the stable one. The cell has one defect for about 100 O, and a uniform background cancels any charge. Its O are matched to the perfect film's by the least movement, which also names any vacant site, and a distance from the defect is from the nearest of that site and its H. r²SCAN and LAK are meta-GGAs, and HSE06 is a screened hybrid. A shift is a core electron's binding energy, as XPS sees it, less its element's mean in the perfect cell. An initial-state shift has no hole, and is that of the depth of r²SCAN's 1s level, for the metals too. A shift with the hole comes from the cost in total energy of taking an electron from one atom's O 1s, In 3d, Ga 2p or Zn 2p shell and out of the cell, while the valence electrons relax, without spin, and the atoms and the other core electrons are held. That cost less the 1s level's depth is set against its mean over eight O, or two atoms of that metal, drawn at random from the perfect cell, and the difference is added to the initial-state shift. A defect's cell is aligned with the perfect one on the levels of the half of the atoms that lie furthest from the defect. The atoms described are any hydroxyl's O, the nearest metal to any H on metal and, where electrons are trapped, the nearby metal or pair of metals whose spheres gain most s electrons in r²SCAN. Beside an H, those must also match the metals that hold the electrons in our DFT code. If that leaves no O or no metal, the most changed one is added, which is that within 4 Å whose 1s level the defect moves most, up or down. In, Ga and Zn count as bonded to O within 2.65, 2.35 and 2.5 Å, and to H within 2.45, 2.2 and 2.25, and H to O within 1.3.", "film's_making": "The film is modelled by 8 cubic, periodic and stoichiometric cells of 171 atoms, with no surface and no hydrogen of their own. A learned potential cooled each from a melt, at 10 K/ps from 1,900 to 700 K, at no pressure. r²SCAN relaxed the cells to zero pressure, though a cube keeps a shear stress of about 1 GPa, and aged them: it put a vacancy (neutral, and +2) or a proton at each O, or a hydride beside each metal atom, relaxed, undid that and relaxed again, and kept any form that was over 0.04 eV lower with no O–O or metal–metal bond. A wider search can still find lower ones. A sputtered or ALD film isn't made so, and its structure may differ.", "known_errors": "An initial-state shift can have the wrong sign beside a defect: in our first 450 or so defects, r²SCAN's hole added 0.4 to 1.0 eV at a hydroxyl, and took 0.3 to 1.0 eV from a metal with trapped electrons, 0.2 ± 0.1 from a hydride's metal and 0.1 ± 0.2 from an O beside a vacancy. Beside a charged defect that was alone, with no free carriers, the shifts would be roughly 0.2 eV higher for each positive charge and lower for each negative one, which can be 100% of them, and that isn't added. The few drawn atoms leave the zero of the shifts with a hole unsure by about 0.04 eV, or 8% of a shift of 0.5 eV. In five defects' cells, a cutoff of 600 eV or four k-points moved r²SCAN's shifts by at most 0.01 eV, or 2% of their mean size. Between gases, such shifts were within about 5% of those of PySCF with all electrons, though each metal had only two or three gases. No larger cell was tried, and no second code has repeated a film.", "lab_check": "Against hydroxyls' measured O 1s shifts in eight crystalline hydroxides and oxyhydroxides, r²SCAN's were 14% (0.16 eV) off on average, mostly too small, which passes our bar of 25%. LAK's and HSE06's were 12% off. In amorphous InGaZnO₄, ZnGa₂O₄ and ZnAl₂O₄, seven separations of O 1s from a metal's line, less the same in that metal's own oxide, were 92% (0.23 eV) off in r²SCAN, which misses that bar, though the sources themselves scatter by 0.1 to 0.3 eV. The shifts of metal–metal bonds in GaSe and InSe had the right sign and were 33% too small, but are too few for a test. No shift at a vacancy or a hydride was checked.", "series": "XPS shifts: pairs of H in oxygen vacancies in amorphous In–Ga–Zn oxide (In:Ga:Zn = 2:1:1)", "cell": {"name": "cell 6, site 131", "atoms_with_no_defect": "In36 Ga18 Zn18 O99", "side_Å": 13.0, "film's_density_g/cm³": 6.1}, "charge": "0", "hydrogen_is": "two H on metals", "metals_about_the_vacant_site_in_the_perfect_film": "In3", "atoms_within_4_Å_of_the_defect_or_described_below,_by_their_numbers_in_this_cell,_xyz_in_Å": "the vacant site: 1.21 -0.28 -1.65; H 170: 0.00 0.00 0.00; H 171: 1.05 -0.13 -2.33; In 31: 1.51 -0.57 0.63; In 25: -0.38 -1.21 -2.18; In 18: 1.35 1.76 -2.06; O 150: -0.76 -2.28 -0.37; O 142: 2.47 1.31 -0.26; O 117: 1.14 -2.80 -2.20; O 158: -0.51 1.87 -3.15; O 124: 0.10 2.65 -0.48; O 105: -1.43 0.22 2.28; O 141: 2.77 1.45 -3.76; In 28: -1.71 -1.66 1.35; O 157: -0.37 -1.96 -4.21; O 145: 3.36 -1.38 0.12; Ga 53: 1.54 -2.55 -4.10; O 78: 1.70 0.10 2.55; In 16: 3.07 -2.77 -1.39; O 121: 3.31 -2.02 -3.46; In 12: -1.49 2.71 0.92; O 82: 1.11 -2.56 1.86; In 14: 1.61 2.88 1.02; O 119: -2.44 -1.03 -2.24; O 131: -2.56 2.18 -0.88; O 128: 0.50 0.67 -5.70; In 11: 4.32 -0.06 -3.75; O 87: 0.04 2.68 2.39; Ga 42: -0.61 1.91 -5.00; O 143: -3.60 -0.51 1.00; In 23: 0.07 1.03 3.70; In 27: -3.68 0.36 -1.08; In 0: 4.51 1.13 0.01; O 97: 2.05 3.71 -2.21", "atoms": [{"line": "O 1s of atom 142", "is": "the most changed O within 4 Å", "neighbours_(and_how_many_O_each_metal_has)": "In at 2.07 Å (4 O), In at 2.16 Å (5 O), In at 2.20 Å (5 O), In at 2.30 Å (4 O)", "from_the_defect_Å": 2.46, "in_the_perfect_film": "In at 2.04 Å (4 O), In at 2.12 Å (5 O), In at 2.21 Å (6 O), In at 2.35 Å (6 O)", "moved_from_there_Å": 0.19, "initial-state_shift_in_r²SCAN_eV": 0.16, "of_which_the_change_from_the_perfect_film_eV": 0.47, "shift_with_the_hole_eV": {"r²SCAN": -0.01, "LAK": 0.0, "HSE06": 0.02}}, {"line": "In 3d of atom 31", "is": "the nearest metal to an H on metal", "neighbours": "O at 2.04, 2.09, 2.30 and 2.37 Å; H at 1.73 Å; nearest metal In at 3.34 Å", "from_the_defect_Å": 1.73, "in_the_perfect_film": "O at 2.06, 2.12, 2.12, 2.33, 2.35 and 2.53 Å; nearest metal In at 3.20 Å", "moved_from_there_Å": 0.2, "initial-state_shift_in_r²SCAN_eV": 0.33, "of_which_the_change_from_the_perfect_film_eV": 0.0, "shift_with_the_hole_eV": {"r²SCAN": 0.11, "LAK": 0.15, "HSE06": 0.1}}, {"line": "In 3d of atom 25", "is": "the nearest metal to an H on metal", "neighbours": "O at 2.07, 2.14, 2.16 and 2.20 Å; H at 1.80 Å; nearest metal Ga at 3.03 Å", "from_the_defect_Å": 1.8, "in_the_perfect_film": "O at 2.02, 2.06, 2.12, 2.17 and 2.22 Å; nearest metal Ga at 3.00 Å", "moved_from_there_Å": 0.1, "initial-state_shift_in_r²SCAN_eV": 0.42, "of_which_the_change_from_the_perfect_film_eV": 0.38, "shift_with_the_hole_eV": {"r²SCAN": 0.22, "LAK": 0.22, "HSE06": 0.23}}], "other_atoms_within_4_Å": {"columns": "the atom (and its neighbours), its distance from the defect in Å, its initial-state shift in r²SCAN, and the change in that from the perfect film, in eV", "rows": ["In 18 (5 O and 1 H, was 6 O) 1.93 -0.12 0.61", "O 150 (In3Zn, was In4) 2.43 -0.16 -0.46", "O 117 (In3Ga) 2.57 -0.10 0.21", "O 158 (InGa2) 2.66 0.02 0.02", "O 124 (In3) 2.69 -0.80 0.10", "O 105 (In2Ga, was In3Ga) 2.70 -0.13 -0.18", "O 141 (In4) 2.73 -0.13 0.11", "In 28 (5 O) 2.74 0.49 0.05", "O 157 (In3Ga) 2.98 0.06 -0.14", "O 145 (In3) 2.99 0.35 0.27", "Ga 53 (5 O) 3.04 0.19 0.00", "O 78 (In3Zn) 3.07 -0.36 -0.19", "In 16 (5 O) 3.11 0.11 0.08", "O 121 (In3Ga) 3.16 0.58 -0.01", "In 12 (5 O, was 6 O) 3.23 -0.23 0.05", "O 82 (In2GaZn) 3.35 0.16 0.33", "In 14 (5 O) 3.45 -0.22 0.21", "O 119 (In2Zn2) 3.47 0.39 -0.16", "O 131 (In2Ga) 3.47 -0.16 0.04", "O 128 (In2Ga) 3.51 -0.07 0.03", "In 11 (5 O, was 6 O) 3.56 0.40 0.02", "O 87 (In3) 3.60 -0.55 0.07", "Ga 42 (4 O) 3.75 -0.10 0.02", "O 143 (In3Ga) 3.77 0.39 -0.08", "In 23 (6 O) 3.85 -0.39 -0.02", "In 27 (6 O) 3.85 -0.08 -0.08", "In 0 (4 O) 3.95 0.32 0.14", "O 97 (In2Ga) 3.97 -0.47 0.06"]}, "initial-state_shifts_in_r²SCAN_of_the_cell's_98_O": {"mean_change_from_the_perfect_film_of_the_18_within_4_Å_eV": 0.03, "greatest_eV": {"here": 0.87, "at_the_same_sites_in_the_perfect_film": 0.85}, "number_over_+0.8_eV": {"here": 1, "at_the_same_sites_in_the_perfect_film": 1}}, "mean_seconds_for_one_hole_on_16_vCPUs,_with_the_last_two_starting_from_r²SCAN's_orbitals": {"the start in PBEsol": 245, "r²SCAN": 393, "LAK": 574, "HSE06": 3009}, "run_times": ["r²SCAN ground state, with core levels and field gradients, in VASP, 2 runs (171 to 172 atoms): 719 to 919 s each on 16 vCPUs (AMD EPYC).", "single points with a core hole in r²SCAN, then LAK, then HSE06, in VASP, 3 runs (172 atoms): 3,595 to 5,393 s each on 16 vCPUs (AMD EPYC, Intel Xeon).", "LAK ground state, with core levels and field gradients, in VASP (172 atoms): 960 s on 16 vCPUs (AMD EPYC).", "HSE06 ground state, with core levels and field gradients, in VASP (172 atoms): 4,424 s on 16 vCPUs (Intel Xeon)."]}